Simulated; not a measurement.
{"formula": "TlMnIO6", "space_group": "P312", "property": "effective masses", "method": {"name": "r²SCAN without spin–orbit coupling or phonons, as the bare bands' conductivity masses, averaged over each edge's carriers at 300 K", "program": "The DFT code and BoltzTraP2 26.3.1", "known_error": "We have no test on magnets, whose masses depend strongly on the functional."}, "notes": ["A carrier's mass is the harmonic mean over directions.", "The distance to the next band is the least at one k-point, among the states within 0.1 eV of the edge.", "The masses are averaged over magnetic domains.", "The moments are held in their order, which a real crystal may have lost at 300 K. Another order, even of nearly the same energy, can halve or double a heavy mass.", "The remaining notes are on the crystal's structure and ground state.", "r²SCAN can choose the wrong magnetic order, or give one to a crystal that really has none."], "caution": "The crystal's structure or ground state is in some doubt; see the notes after the results.", "structure": {"cell": {"a": 5.035, "c": 6.309}, "sites": [["Tl", "1a", 0, 0, 0], ["Mn", "1d", "1/3", "2/3", 0.5], ["I", "1f", "2/3", "1/3", 0.5], ["O", "6l", 0.3805, 0.0014, 0.6681]], "relaxed_in": "r²SCAN", "starting_structure": "a calculated one, made by putting other elements into a structure from the Materials Project or the Crystallography Open Database and relaxing it with the learned potential PET-OMat"}, "values": {"electron_mass_mₑ": 2.3, "electron_masses_by_direction_mₑ": {"in the ab plane": 1.8, "along c": 5.2}, "electron_density_of_states_mass_mₑ": 2.2, "effective_density_of_conduction_states_at_300_K_per_cm3": 8.1e+19, "distance_to_the_next_conduction_band_of_its_spin_eV": 0.37, "hole_mass_mₑ": 0.7, "hole_masses_by_direction_mₑ": {"in the ab plane": 1.5, "along c": 0.34}, "hole_density_of_states_mass_mₑ": 0.88, "effective_density_of_valence_states_at_300_K_per_cm3": 2.1e+19, "distance_to_the_next_valence_band_of_its_spin_eV": 0.27}, "ground_state": {"method": "r²SCAN", "program": "dft", "energy_above_hull_meV_per_atom": 25, "magnetic_order": "antiferromagnetic"}, "notes_on_the_results": {"notes": ["The magnetic cell is twice as large as the crystal's primitive cell. That folds the bands, so the next band can be the same one, brought from another wavevector.", "The remaining notes are on the crystal's structure and ground state.", "Without a U, the gap in r²SCAN of a compound with moments on an open d shell can be several times too narrow."]}, "run_times": {"this_property": ["r²SCAN single point with band energies, 6 runs (18 atoms, 192 k-points, spin-polarised): from 40 s (bands at 57 k-points) to 2.6 min (bands at 320 k-points) on 16 vCPUs (Intel Xeon), summing to 9.9 min.", "BoltzTraP2, band interpolation and Boltzmann transport (18 atoms, 8 bands, 553 irreducible k-points): 36 s on 4 vCPUs (AMD EPYC).", "Together these used 2.7 vCPU-hours."]}}